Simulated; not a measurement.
{"formula": "La2MgPd3Sb4", "space_group": "P-4m2", "property": "optical response and colour of a metal", "method": {"name": "r²SCAN", "program": "dft", "known_error": "In our tests on 21 metals, its reflectance near 633 nm missed the measured one by 4 percentage points in the median, but by 19 to 28 in copper, TiN and AuAl₂, and in an earlier test by 38 in VN."}, "notes": ["The spectrum is that of independent particles, without local fields or spin–orbit coupling. The free electrons' damping isn't calculated, but taken as 0.1 eV. The transitions between bands are smeared by 0.1 eV, and their lifetimes, which would smooth peaks and dips, are left out.", "A reflectance is a flat surface's at normal incidence, and the colour is that of its mirror reflection in daylight. They and ε are means over polarisations. The film is free-standing and has that mean ε, and the sunlight is AM1.5G. The sphere is far smaller than the wavelength, and a value for a range is a mean over photon energy.", "r²SCAN misplaces the f levels of La, so the transitions from or to them are unreliable.", "The lowest plasmon is taken as the first energy at which ε₁ rises through zero with an ε₂ under 2, or under 5 if that zero is sharp. The strongest peak of energy loss can lie far higher. Over 8 eV ε₁ often grazes zero, so the plasmon can be many eV wide, and another zero could have counted. Its energy hasn't been tested against measurement."], "values": {"unscreened_plasma_energy_of_free_electrons_eV": 3.12, "least_unscreened_plasma_energy_over_polarisations_eV": 1.03, "polarisation_of_plasmon_and_onset": "across c", "lowest_plasmon_eV": 13.61, "interband_onset_eV": null, "reflectance_percent": {"450 nm": 49, "550 nm": 47, "633 nm": 47, "650 nm": 47}, "permittivity_at_633_nm": {"ε1": 6.3, "ε2": 17}, "interband_ε2": {"0.5 eV": 27, "0.75 eV": 18, "1 eV": 16, "1.25 eV": 16, "1.5 eV": 18, "2 eV": 17, "3 eV": 14, "5 eV": 9.1}, "colour_CIELAB": {"L*": 74, "a*": 0, "b*": -1, "C*": 1}, "sunlight_absorbed_by_an_opaque_piece_percent": 50, "daylight_through_a_10_nm_film_percent": 26, "width_of_hyperbolic_range_eV": 0.12, "absorption_of_a_small_sphere_in_water_um2_per_um3": {"400 to 700 nm": 14, "700 to 1350 nm": 6.3}, "mean_interband_ε2_from_800_to_2500_nm": 18}, "structure": {"cell": {"a": 4.537, "c": 11.514}, "sites": [["La", "2g", 0, 0.5, 0.2549], ["Mg", "1a", 0, 0, 0], ["Pd", "1b", 0.5, 0.5, 0], ["Pd", "2g", 0, 0.5, 0.6295], ["Sb", "1c", 0.5, 0.5, 0.5], ["Sb", "1d", 0, 0, 0.5], ["Sb", "2g", 0, 0.5, 0.8569]], "relaxed_in": "r²SCAN", "starting_structure": "a calculated one from the Alexandria database"}, "ground_state": {"method": "r²SCAN", "program": "dft", "energy_above_hull_meV_per_atom": 75, "magnetic_order": "none"}, "notes_on_the_results": {"notes": ["The free electrons' plasma energy is 3.12 eV (3.8 across c and 1.0 along c). The plasmon is given for light polarised across c, where the crystal conducts best. That polarisation's ε₁ first rises through zero at 1.10 eV, but with an ε₂ of 16 that is too damped to count as a plasmon. The lowest zero that is sharp, or has little loss, is the plasmon at 13.61 eV.", "For light polarised across c, the ε₂ of the transitions between bands is already over 1 at 0.3 eV, the lowest energy that is looked at, so no onset is given. A clear window, in which it stays under 1 just above the plasmon, is looked for only where the plasmon lies under 5 eV.", "At 633 nm, depending on the polarisation, it reflects 45% across c and 50% along c, a contrast of 5 points.", "The absorption of a small sphere of it in water has no strong, clear peak between 0.5 and 5 eV, but rises to 50 μm² per μm³ by 5 eV. The sphere's plasmon needs ε₁ near −3.5 and a small ε₂.", "From 0.39 eV to 0.51 eV the crystal is hyperbolic: ε₁ is negative for one polarisation and positive for another, and in both larger in size than ε₂. The loss matters least at 0.44 eV, where ε is −76 + 49i across c and 24 + 23i along c. Its lower end is set by the positive ε₁, and just beyond it ε is 24 + 24i along c. Its upper end is set by the positive ε₁, and just beyond it ε is 22 + 22i along c."]}, "run_times": {"this_property": ["r²SCAN single point with independent-particle optics (10 atoms, 256 k-points, 128-point k-mesh for the optics, 181 bands, k·p interpolation between the k-points): 1.9 min on 4 vCPUs (AMD EPYC)."]}}